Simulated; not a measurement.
{"material": "amorphous Si₆₃B₂₁K₁₆ oxide", "nominal_atomic_percent": {"B": 7.91, "K": 6.03, "O": 62.34, "Si": 23.73}, "how_its_cells_were_made": "The learned potential PET-MAD-S 1.6 cooled 6 melts of about 101 atoms (starting temperature 4300 to 4500 K) at 120 K/ps, with its pressure corrected to DFT's, to 45% of their starting temperature, and then to 300 K in a few ps. VASP, in r²SCAN+rVV10 without spin, then relaxed each glass's atoms and volume at 0 K. Springs kept the hot anions from pairing. So fast a quench leaves more disorder than a real glass has, and the composition may really crystallise or unmix.", "cell": "Number 1 of 6. One cell's values scatter about the glass's.", "atoms_in_the_cell": {"B": 8, "K": 6, "O": 63, "Si": 24}, "structure": {"method": "A learned potential's quench, last relaxed in r²SCAN+rVV10 by our DFT code.", "cubic_cell_side_angstrom": 11.595, "positions_angstrom": {"B": [[3.09, 8.93, 10.25], [11.21, 7.53, 10.91], [9.87, 0.64, 3.35], [7.26, 4.83, 3.86], [0.92, 9.66, 5.53], [11.46, 1.28, 11.27], [4.89, 11.0, 7.53], [4.07, 2.86, 2.52]], "K": [[5.67, 6.54, 2.13], [1.01, 11.2, 2.33], [10.66, 3.77, 2.36], [7.16, 2.18, 1.61], [9.57, 8.45, 8.03], [11.51, 4.68, 9.85]], "O": [[1.69, 2.84, 8.27], [9.09, 0.22, 2.22], [5.45, 9.8, 7.96], [9.07, 8.17, 5.35], [2.03, 10.14, 4.86], [4.43, 8.68, 10.2], [11.13, 8.84, 11.45], [4.21, 2.38, 8.95], [5.03, 2.26, 3.29], [9.21, 10.15, 10.15], [1.32, 8.09, 2.23], [1.11, 5.59, 3.12], [11.49, 10.08, 9.14], [2.44, 8.63, 11.42], [6.69, 7.81, 9.18], [8.54, 1.28, 6.63], [11.32, 9.55, 4.84], [7.46, 6.94, 6.87], [10.79, 7.28, 3.62], [8.04, 3.14, 10.34], [11.1, 1.74, 7.38], [1.72, 4.09, 1.48], [7.33, 1.68, 4.29], [8.03, 9.86, 0.83], [2.94, 6.34, 1.19], [0.9, 1.71, 0.63], [7.02, 10.94, 5.59], [1.43, 7.46, 4.91], [6.62, 2.84, 8.1], [9.14, 3.48, 8.0], [6.55, 10.17, 10.31], [5.36, 1.88, 5.91], [0.28, 1.54, 9.92], [5.34, 0.58, 7.92], [11.2, 11.44, 11.49], [7.91, 0.63, 11.22], [6.52, 8.45, 4.81], [0.96, 9.46, 6.9], [6.94, 10.37, 3.04], [3.1, 4.89, 8.86], [10.9, 1.4, 3.29], [9.33, 0.02, 4.53], [1.57, 0.17, 8.05], [4.7, 10.27, 4.31], [2.98, 5.87, 6.35], [2.46, 9.48, 9.16], [6.45, 4.11, 4.76], [10.54, 7.06, 9.9], [3.81, 10.81, 6.67], [3.74, 8.26, 5.64], [3.42, 6.32, 3.7], [3.38, 2.12, 1.58], [3.89, 4.21, 2.68], [9.25, 1.14, 9.1], [5.1, 6.24, 7.82], [2.56, 3.19, 10.79], [9.39, 9.3, 2.98], [0.6, 6.75, 0.0], [7.37, 5.28, 8.91], [7.6, 4.44, 2.66], [10.19, 2.07, 11.47], [4.48, 3.78, 6.97], [7.6, 6.14, 4.32]], "Si": [[3.93, 5.17, 7.47], [1.28, 10.2, 8.31], [5.16, 2.27, 7.56], [5.76, 9.13, 9.38], [2.12, 2.76, 0.69], [2.97, 6.92, 5.13], [8.04, 0.59, 5.28], [10.79, 10.17, 10.6], [0.78, 7.13, 3.45], [6.62, 6.53, 8.19], [10.13, 8.63, 4.23], [2.94, 3.3, 9.23], [6.29, 10.02, 4.47], [5.97, 2.56, 4.61], [1.83, 7.46, 0.78], [7.63, 7.37, 5.32], [8.89, 1.75, 10.56], [8.39, 10.37, 2.3], [7.72, 3.71, 8.82], [3.57, 9.86, 5.4], [0.75, 1.53, 8.41], [2.6, 5.24, 2.42], [7.92, 10.61, 11.0], [9.53, 1.91, 7.71]]}}, "density": {"method": "The volume that VASP's r²SCAN+rVV10 gave after the learned potential's quench.", "known_error": "It was 4% from the measured density (root mean square) in 45 oxide glasses and dense films.", "g_per_cm3": 2.13}, "thermal_conductivity": {"method": "Calculated by the harmonic theory of Allen and Feldman, in r²SCAN+rVV10 without spin, by our plane-wave PAW DFT code. That relaxed the cell's atoms again at its volume, to 0.003 eV/Å, and found its force constants by perturbation theory, at 500 eV and Γ. They were interpolated to 4×4×4 wavevectors, with the long-ranged forces of the Born charges. A mode's diffusivity sums its couplings to the others by the heat flux, and we gave that sum's delta function a Gaussian's standard deviation of 1.5 meV, which is four spacings of the lower half of the modes. The modes have Bose–Einstein statistics, and the structure is frozen at every temperature. Anharmonicity, the long free paths of sound waves, any electrons' heat and a film's interfaces are left out.", "known_error": "It usually reads low, and it failed its check on films. For about 55 bulk oxide glasses at room temperature, it gave a median 0.8 of the measured value, and 0.65 to 1.1 for eight in ten. About a quarter of those were measured as diffusivities, which we multiplied by our own heat capacities. For 19 oxide and nitride films the median was 0.8 too, but that range was 0.5 to 1.6, and it predicted the changes between one laboratory's films no better than assuming none. In–Zn and In–Ga–Zn oxides read 0.45 to 0.75, and no oxide of Hf or Zr could be checked. Other temperatures are nearly unchecked, and the cold values can be much lower still, as Si₃N₄'s was at 100 K.", "at_300_k_w_per_m_k": 0.742, "along_x_y_and_z_at_300_k_w_per_m_k": [0.761, 0.756, 0.709], "by_temperature_w_per_m_k": {"100 K": 0.381, "150 K": 0.518, "200 K": 0.616, "250 K": 0.687, "300 K": 0.742, "400 K": 0.818, "500 K": 0.867, "600 K": 0.899}}, "dielectric_response": {"method": "Perturbation theory in r²SCAN+rVV10 by our DFT code, on a shifted 2×2×2 mesh, with the ions' part from the harmonic modes at Γ. One soft mode can dominate that part in a cell.", "known_error": "These weren't themselves checked against measurements. In 356 oxide cells both constants were a median 2% above those of a method in VASP, whose static constant erred by about 25% against measured oxides. That one was 1.6 to 1.8 times too high for five of nine films with much La or Zr, and only 0.4 to 0.6 of the four highest measured constants, those of Nb₂O₅, SrTa₂O₆, LaLuO₃ and a bismuth borate.", "electronic_dielectric_constant": 2.12, "static_dielectric_constant": 5.75, "mean_born_charges_e": {"B": 2.18, "K": 1.17, "O": -1.6, "Si": 3.19}}, "run_times": ["r²SCAN+rVV10 relaxation, perturbation theory with a field and Allen–Feldman sums in our DFT code (101 atoms): 470 s on 16 vCPUs (AMD EPYC)."]}